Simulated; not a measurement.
{"material": "amorphous SiO₂/largely crystalline HfO₂ with an oxide layer of 50% Ba and 50% Sr", "family": "dipole layers between amorphous silica and largely crystalline hafnia", "design": {"dopant": "Ba", "codopant": "Sr", "share": 50}, "added_cations_1e14_per_cm2": {"Ba": 3.63, "Sr": 3.63}, "method": "Learned potentials made this structure. NEP89 quenched the two films, and PET-MAD relaxed them, and then, with every mass set to 25 u, melted the middle of the stack at 5000 K, held it at 3200 K for 4.5 ps, cooled it to 1400 K in 9 ps and then to 100 K, and relaxed it. r²SCAN at 500 eV (PAW, Γ point, dipole correction) then relaxed it for up to 12 steps, towards 0.12 eV/Å. Atoms tagged 0 stayed where the potentials put them, and those tagged 2 moved as one body. The undoped stacks' and crystalline oxides' values were calculated beforehand in the DFT code, with the same PAW files. A threshold shift is the vacuum step of a blank, which is the same stack with a layer of HfO₂, less this stack's.", "check_against_measurements": "This method missed its check: for six elements, differences between mean shifts were 0.32 V off, where 0.25 was allowed and predicting no change gives 0.44. That supports a large change's direction, and not its size. The other quantities are unchecked. No measured shift was compared for Ba. Measured with Sr alone, in other stacks: the most negative of five caps of unknown dose (Kirsch et al., Applied Physics Letters, 2008), whose shifts were 0.25 to 0.6 V in size (Sivasubramani et al., VLSI Symposium 2007).", "limits": "There is no silicon channel, gate metal or fixed charge, and the layer was put at the interface by hand. The potentials have no explicit long-range electrostatics. PET-MAD's energies favour large dipoles more than r²SCAN's do, so it probably exaggerates differences between layers. The slab's free faces can set its gap. The melt's height is fixed by an assumed volume for each oxide, which the added thickness mostly repeats.", "note": "This is one small glass. Its step scatters from glass to glass by 0.6 to 1.2 V, depending on the layer, so only the mean of many is a prediction. A state's shares are as the DFT code divides it among the atoms, and another division would give other shares.", "zero_of_the_shifts": "The blank only adds HfO₂ to HfO₂, which should shift nothing, yet its vacuum step lies 0.26 ± 0.05 V from that of the stack with no layer, for an unknown cause. So the zero of these shifts is unsure by about that much, and those from the blank were mostly more negative than the measured ones.", "threshold_shift_of_all_cells_V": {"mean": -1.174, "standard_error": 0.09, "cells": 127, "mean_from_the_stack_with_no_layer": -0.912}, "r2SCAN": {"vacuum_step_hafnia_less_silica_eV": -1.33, "slab_gap_eV": 3.828, "highest_filled_state_shares": {"O": 0.95, "Si": 0.0, "Hf": 0.03, "Ba": 0.01, "Sr": 0.01}, "lowest_empty_state_shares": {"O": 0.48, "Si": 0.0, "Hf": 0.42, "Ba": 0.08, "Sr": 0.01}, "threshold_shift_V": -0.495, "largest_force_left_eV_per_angstrom": 0.06, "dopants": {"Ba": {"effective_coordination_number": 6.08, "oxygen_bond_angstrom": 2.748, "share_of_its_oxygens_on_Si": 0.26, "share_of_its_oxygens_on_Hf": 0.78}, "Sr": {"effective_coordination_number": 4.8, "oxygen_bond_angstrom": 2.518, "share_of_its_oxygens_on_Si": 0.53, "share_of_its_oxygens_on_Hf": 0.47}}, "Si_O_Si_bridges": 44, "oxygens_on_one_Si": 8, "O_O_bonds": 0}, "structure_from_the_learned_potentials": {"cell_angstrom": [10.5, 10.5, 29.0], "elements": "O Si O O O O O O Si Si O O O Si O O O Si O O Si O O O Si Si O Si Si Si Si O O O O O O Si Si O Si O Si O O O O O Si Si O O O Si O O O Si O O Si O Si O O Si Si O O O O O Hf O O O Hf O O O O O O O O O Hf O Hf O O O O O O O Hf O O O O O Hf O Hf O O O Hf O Hf Hf Hf O O O Hf O Hf Hf O O O Hf Hf O Hf O Hf O O Hf O O O Hf O Hf Hf Hf O Hf O O O Ba Sr Ba O O O O O Sr Sr Ba O O Sr Ba", "tags": "1100001100011111010100011011000110001000100101011100010010010101011010002121112222112222121221221112211112122222121211112112212221221111121221111111111111111111", "positions_angstrom": [[8.03, 5.514, 11.97], [0.77, 1.137, 9.154], [7.84, 9.416, 5.554], [8.157, 5.403, 7.343], [1.144, 0.239, 5.801], [3.814, 4.537, 5.541], [6.284, 9.068, 10.444], [6.571, 0.955, 9.679], [5.002, 1.686, 6.076], [2.759, 5.348, 6.504], [5.724, 2.92, 5.33], [3.224, 8.894, 11.5], [4.202, 10.277, 9.325], [3.171, 10.276, 10.54], [10.253, 6.681, 11.669], [6.007, 4.103, 12.252], [7.448, 3.324, 8.852], [9.491, 5.274, 11.317], [1.737, 1.59, 7.923], [2.135, 10.007, 13.8], [8.158, 5.497, 5.716], [0.932, 2.723, 5.603], [3.029, 6.828, 5.922], [9.302, 4.991, 9.723], [9.65, 8.24, 11.638], [9.995, 9.21, 8.606], [9.671, 8.611, 10.055], [10.103, 2.345, 11.652], [6.322, 9.556, 6.12], [4.019, 7.942, 6.538], [8.679, 4.283, 8.394], [5.204, 5.611, 9.969], [10.289, 3.99, 12.007], [1.177, 5.092, 6.403], [6.14, 9.698, 7.738], [0.122, 8.522, 5.558], [10.202, 10.278, 14.74], [4.744, 5.787, 8.4], [5.435, 4.437, 5.785], [9.903, 0.354, 8.656], [4.883, 4.269, 11.039], [5.652, 0.36, 5.46], [0.051, 3.935, 6.181], [3.622, 0.694, 11.874], [9.838, 3.474, 7.575], [5.071, 3.043, 9.991], [8.956, 8.503, 7.594], [1.693, 0.121, 10.048], [0.576, 10.444, 13.393], [6.152, 2.365, 8.993], [4.578, 7.365, 7.975], [5.369, 8.294, 5.706], [9.338, 4.465, 5.227], [7.087, 4.936, 13.184], [8.583, 6.984, 5.316], [2.973, 9.179, 6.447], [0.344, 2.293, 10.188], [1.333, 9.26, 6.404], [5.412, 1.902, 7.622], [8.637, 1.839, 11.726], [9.041, 8.372, 5.972], [6.311, 6.169, 13.919], [1.845, 1.586, 6.303], [8.283, 8.382, 12.468], [5.596, 4.886, 7.347], [3.468, 9.856, 12.864], [5.838, 10.03, 9.282], [3.397, 1.702, 5.894], [0.194, 9.304, 12.315], [3.217, 5.222, 8.087], [0.969, 8.95, 7.961], [6.674, 5.241, 5.086], [6.488, 7.718, 23.487], [2.805, 1.836, 15.359], [10.445, 5.98, 23.861], [3.923, 6.158, 20.139], [8.738, 0.537, 16.039], [9.158, 2.394, 20.238], [2.387, 9.476, 23.908], [5.192, 9.467, 23.857], [2.705, 4.22, 22.084], [10.486, 4.231, 21.898], [5.9, 9.752, 18.909], [4.759, 9.39, 13.657], [2.387, 5.97, 23.902], [7.961, 0.721, 22.096], [6.487, 0.719, 23.484], [7.633, 9.472, 23.914], [0.011, 3.997, 19.802], [10.492, 0.722, 21.901], [7.275, 0.565, 14.759], [10.437, 2.483, 23.852], [2.711, 0.721, 22.093], [10.175, 6.027, 15.889], [5.242, 7.712, 21.899], [7.964, 7.725, 22.103], [8.999, 4.268, 16.102], [5.937, 4.458, 18.931], [8.339, 0.479, 18.216], [5.234, 4.217, 21.891], [2.381, 2.475, 23.903], [3.655, 9.49, 20.303], [7.686, 9.012, 18.509], [1.167, 7.258, 18.236], [2.001, 2.254, 16.999], [10.494, 7.737, 21.908], [0.297, 0.851, 17.298], [7.958, 4.227, 22.091], [3.825, 5.97, 22.374], [7.628, 2.472, 23.902], [9.076, 5.975, 22.387], [1.237, 4.224, 23.481], [1.292, 5.572, 17.007], [5.24, 0.714, 21.896], [9.103, 9.404, 20.127], [5.19, 5.963, 23.853], [4.718, 7.996, 19.384], [3.401, 3.812, 17.501], [2.633, 0.637, 19.784], [10.433, 7.751, 19.689], [5.186, 2.47, 23.85], [4.216, 7.893, 17.519], [0.657, 3.67, 16.346], [1.243, 7.725, 23.491], [1.238, 0.724, 23.486], [1.665, 4.767, 19.097], [3.827, 9.471, 22.38], [7.633, 5.968, 23.912], [9.071, 2.476, 22.378], [9.3, 4.385, 18.248], [10.443, 9.483, 23.872], [3.822, 2.471, 22.373], [3.823, 2.416, 20.215], [8.456, 2.434, 16.397], [3.159, 0.711, 17.917], [7.675, 5.634, 18.709], [9.437, 5.893, 20.291], [6.483, 4.22, 23.479], [10.071, 0.733, 19.254], [9.08, 9.476, 22.392], [2.712, 7.723, 22.096], [3.901, 4.298, 19.368], [1.136, 2.126, 19.477], [1.049, 9.799, 19.495], [7.465, 5.56, 16.754], [2.142, 3.79, 13.656], [5.569, 7.448, 11.889], [1.821, 9.131, 16.637], [6.6, 7.268, 19.191], [8.994, 7.423, 18.363], [2.612, 5.986, 15.701], [0.563, 1.484, 12.76], [8.072, 4.278, 14.274], [7.084, 0.257, 12.325], [8.439, 7.463, 14.878], [6.514, 1.77, 19.725], [3.503, 4.517, 11.736], [7.787, 9.14, 16.525], [4.944, 5.896, 16.216], [5.19, 0.004, 16.032]]}, "structure_after_r2SCAN": {"cell_angstrom": [10.5, 10.5, 29.0], "elements": "O Si O O O O O O Si Si O O O Si O O O Si O O Si O O O Si Si O Si Si Si Si O O O O O O Si Si O Si O Si O O O O O Si Si O O O Si O O O Si O O Si O Si O O Si Si O O O O O Hf O O O Hf O O O O O O O O O Hf O Hf O O O O O O O Hf O O O O O Hf O Hf O O O Hf O Hf Hf Hf O O O Hf O Hf Hf O O O Hf Hf O Hf O Hf O O Hf O O O Hf O Hf Hf Hf O Hf O O O Ba Sr Ba O O O O O Sr Sr Ba O O Sr Ba", "tags": "1100001100011111010100011011000110001000100101011100010010010101011010002121112222112222121221221112211112122222121211112112212221221111121221111111111111111111", "positions_angstrom": [[7.986, 5.606, 11.784], [0.747, 1.171, 9.134], [7.84, 9.416, 5.554], [8.157, 5.403, 7.343], [1.144, 0.239, 5.801], [3.814, 4.537, 5.541], [6.169, 9.051, 10.437], [6.528, 0.951, 9.68], [5.002, 1.686, 6.076], [2.759, 5.348, 6.504], [5.724, 2.92, 5.33], [3.152, 8.92, 11.413], [4.155, 10.294, 9.238], [3.144, 10.303, 10.465], [10.275, 6.707, 11.65], [6.081, 4.014, 12.118], [7.448, 3.324, 8.852], [9.485, 5.333, 11.246], [1.737, 1.59, 7.923], [2.116, 10.07, 13.69], [8.158, 5.497, 5.716], [0.932, 2.723, 5.603], [3.029, 6.828, 5.922], [9.35, 5.032, 9.66], [9.676, 8.266, 11.601], [9.995, 9.21, 8.606], [9.631, 8.579, 10.016], [10.071, 2.403, 11.568], [6.322, 9.556, 6.12], [4.019, 7.942, 6.538], [8.679, 4.283, 8.394], [5.279, 5.616, 9.924], [10.243, 4.039, 11.947], [1.177, 5.092, 6.403], [6.14, 9.698, 7.738], [0.122, 8.522, 5.558], [10.158, 10.32, 14.545], [4.744, 5.787, 8.4], [5.435, 4.437, 5.785], [9.903, 0.354, 8.656], [4.933, 4.289, 10.971], [5.652, 0.36, 5.46], [0.051, 3.935, 6.181], [3.66, 0.702, 11.783], [9.838, 3.474, 7.575], [5.013, 3.059, 9.92], [8.956, 8.503, 7.594], [1.657, 0.17, 10.043], [0.575, 10.509, 13.24], [6.144, 2.367, 8.986], [4.578, 7.365, 7.975], [5.369, 8.294, 5.706], [9.338, 4.465, 5.227], [7.088, 4.967, 12.996], [8.583, 6.984, 5.316], [2.973, 9.179, 6.447], [0.326, 2.371, 10.113], [1.333, 9.26, 6.404], [5.412, 1.902, 7.622], [8.62, 1.869, 11.624], [9.041, 8.372, 5.972], [6.236, 6.15, 13.719], [1.845, 1.586, 6.303], [8.334, 8.449, 12.444], [5.596, 4.886, 7.347], [3.446, 9.88, 12.772], [5.788, 10.03, 9.265], [3.397, 1.702, 5.894], [0.249, 9.358, 12.162], [3.217, 5.222, 8.087], [0.969, 8.95, 7.961], [6.674, 5.241, 5.086], [6.502, 7.785, 23.132], [2.746, 1.928, 15.039], [10.458, 6.046, 23.506], [3.928, 6.222, 19.806], [8.693, 0.609, 15.78], [9.164, 2.472, 19.897], [2.4, 9.542, 23.553], [5.205, 9.534, 23.502], [2.718, 4.287, 21.729], [10.499, 4.298, 21.543], [5.884, 9.82, 18.591], [4.698, 9.326, 13.561], [2.401, 6.037, 23.547], [7.974, 0.788, 21.742], [6.5, 0.786, 23.129], [7.646, 9.539, 23.559], [0.031, 4.056, 19.47], [10.505, 0.789, 21.546], [7.197, 0.686, 14.564], [10.45, 2.55, 23.497], [2.724, 0.787, 21.738], [10.237, 6.109, 15.608], [5.255, 7.779, 21.544], [7.977, 7.792, 21.748], [9.074, 4.333, 15.84], [5.938, 4.548, 18.578], [8.321, 0.55, 17.926], [5.248, 4.284, 21.536], [2.394, 2.542, 23.548], [3.651, 9.539, 19.952], [7.683, 9.077, 18.233], [1.2, 7.316, 17.929], [2.001, 2.306, 16.698], [10.507, 7.803, 21.553], [0.297, 0.936, 17.013], [7.971, 4.293, 21.736], [3.839, 6.036, 22.019], [7.642, 2.539, 23.548], [9.089, 6.042, 22.032], [1.251, 4.291, 23.126], [1.357, 5.648, 16.701], [5.254, 0.781, 21.541], [9.112, 9.475, 19.809], [5.204, 6.03, 23.498], [4.733, 8.048, 19.062], [3.419, 3.893, 17.166], [2.633, 0.69, 19.46], [10.444, 7.825, 19.351], [5.199, 2.537, 23.495], [4.245, 7.929, 17.199], [0.686, 3.755, 16.056], [1.256, 7.792, 23.136], [1.251, 0.791, 23.131], [1.695, 4.817, 18.78], [3.84, 9.538, 22.025], [7.646, 6.035, 23.557], [9.084, 2.542, 22.023], [9.308, 4.453, 17.946], [10.456, 9.55, 23.517], [3.835, 2.538, 22.018], [3.831, 2.482, 19.861], [8.511, 2.515, 16.118], [3.16, 0.77, 17.595], [7.691, 5.708, 18.4], [9.442, 5.972, 19.942], [6.496, 4.286, 23.124], [10.074, 0.804, 18.945], [9.093, 9.542, 22.037], [2.725, 7.79, 21.741], [3.899, 4.363, 19.039], [1.148, 2.192, 19.16], [1.052, 9.858, 19.161], [7.512, 5.649, 16.454], [2.082, 3.965, 13.485], [5.278, 7.416, 11.806], [1.82, 9.189, 16.358], [6.624, 7.338, 18.898], [9.02, 7.521, 18.011], [2.642, 6.052, 15.361], [0.557, 1.55, 12.644], [8.139, 4.369, 14.043], [7.11, 0.221, 12.201], [8.378, 7.457, 14.725], [6.518, 1.853, 19.394], [3.611, 4.715, 11.699], [7.72, 9.214, 16.257], [4.969, 5.863, 15.929], [5.198, -0.048, 15.883]]}, "run_times": ["melt and quench of 2 cells with the learned potential PET-MAD, 64 runs (160 atoms): 2,020 to 5,320 s each on 4 vCPUs (AMD EPYC, Intel Xeon).", "r²SCAN relaxation, 127 runs (160 atoms): 115 to 1,219 s each on 16 vCPUs (AMD EPYC, Intel Xeon).", "HSE06 single point, 4 runs (160 atoms): 393 to 486 s each on 16 vCPUs (AMD EPYC)."]}